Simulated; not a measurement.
{"formula": "Ti4N", "space_group": "Cmmm", "property": "surface energy and work function", "of": {"face": "(1 0 0)", "termination": "Ti, with Ti2N at 1.42 Å beneath it as cut"}, "method": {"name": "r²SCAN on a slab", "program": "dft", "known_error": "In our r²SCAN tests, work functions were 0.2 eV too low on average and up to 0.7 (37 faces of 16 crystals), and five elements' mean surface energies within 21% of measurement; compounds' are untested."}, "notes": ["The surface stress is rough: in our test on one face of a metal, it went from 0.8 to 1.9 N/m with the mesh and the thickness.", "The cut breaks 38.3 Ti–Ti (2.92 Å) bonds per nm², for the two new faces together.", "The slab is bare and stoichiometric. A learned potential (PET-OMat) chose its cut and starting positions, from which r²SCAN relaxed it. A reconstruction may have been missed, and no other thickness was tried."], "structure": {"cell": {"a": 6.972, "b": 6.928, "c": 3.018}, "sites": [["Ti", "4g", 0.2963, 0, 0], ["Ti", "4j", 0, 0.203, 0.5], ["N", "2c", 0.5, 0, 0.5]], "relaxed_in": "r²SCAN", "starting_structure": "a calculated one from the Alexandria database", "slab": {"atoms": 20, "thickness_A": 13.9, "surface_cell": {"a": 3.02, "b": 6.93, "gamma": 90.0}}}, "values": {"surface_energy_J_per_m2": 2.57, "work_function_eV": 3.7, "tensile_surface_stress_averaged_over_directions_N_per_m": 0.9, "outer_atoms_move_out_from_slab_middle_A": {"Ti": -0.15}}, "ground_state": {"method": "r²SCAN", "program": "dft", "energy_above_hull_meV_per_atom": 32, "magnetic_order": "none"}, "run_times": {"this_property": ["The learned potential PET-OMat, first guess at the structure, which DFT may not use (5 atoms): 7 s on 4 vCPUs (Intel Xeon).", "The learned potential PET-OMat, screening and relaxations of candidate slabs, 3 runs (at most 112 atoms): from 30 s (1 face) to 2.2 min (12 faces) on 16 vCPUs (AMD EPYC), summing to 3.5 min.", "r²SCAN relaxation in a fixed cell (30 atoms, 49 k-points, cell with vacuum, 5 steps): 72 s on 4 vCPUs (Intel Xeon 6975P-C).", "r²SCAN relaxation in a fixed cell (15 atoms, 96 k-points, cell with vacuum, 6 steps): 19 s on 16 vCPUs (AMD EPYC).", "r²SCAN single point (30 atoms, 100 k-points, cell with vacuum): 3 s on one H100 GPU.", "r²SCAN single point, 2 runs (5 atoms): 21 s (2,900 k-points) and 21 s (2,772 k-points) on 4 vCPUs (AMD EPYC).", "r²SCAN single point (15 atoms, 198 k-points, cell with vacuum): 19 s on 16 vCPUs (AMD EPYC).", "r²SCAN relaxation in a fixed cell (20 atoms, 72 k-points, cell with vacuum, 5 steps): 18 s on 16 vCPUs (AMD EPYC).", "r²SCAN single point (20 atoms, 144 k-points, cell with vacuum): 49 s on 16 vCPUs (Intel Xeon).", "r²SCAN single point (5 atoms, 2,736 k-points): 23 s on 4 vCPUs (AMD EPYC 9R45).", "Together these used 93 vCPU-minutes and 3 s of an H100.", "These runs were for 3 cuts of its faces together."]}}